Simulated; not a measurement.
{"property": "adsorption energy", "adsorbate": "Zr(NMe2)4", "adsorbate_name": "tetrakis(dimethylamido)zirconium", "adsorbate_formula": "C8H24N4Zr", "surface": "bare NiAl(110)", "series": ["Adsorption of the compounds M(NMe2)4 on bare NiAl(110), changing the central atom M", "Adsorption of Zr(NMe2)4 on bare silicides and aluminides, changing the compound"], "definition": "The energy of the slab with one adsorbate, less those of the relaxed clean slab and the free adsorbate, so that a negative one means binding. It has no zero-point, thermal or spin–orbit term.", "method": "Plane-wave PAW DFT, with a dipole correction and Gaussian smearing of 0.2 eV, extrapolated to none. r²SCAN+rVV10 relaxed the slabs at a cutoff of 570 eV with a shifted 2×2 mesh, and their energies are single points with a Γ-centred 3×3 mesh. rev-vdW-DF2 and vdW-DF2 each relaxed the lowest structure and its references again, with no search of its own (so a looser form may be lower in it) and with the slab scaled to its own lattice, at 510 eV (570 for vdW-DF2). The free adsorbate is in a box, at Γ with 0.01 eV of smearing, relaxed from a conformer that the learned potential OrbMol chose. The DFT code's cutoffs are the middle of a smooth edge, and its single points have its search for lower electronic states. The slab's runs have no spin.", "slab": "The slab was cut from the bulk crystal, with 4 atomic layers. The lowest 2 are held at the bulk's places. Its cell has 32 Ni and 32 Al, and one adsorbate on one side, which is 1.08 per nm².", "search": "The learned potential PET-MAD with D3 and another learned potential proposed poses from 240 starts and 48 further moves. DFT took a few steps in 10 trials, and went on to relax 4. The search was for the whole molecule, and didn't look for its reactions, whose products may lie much lower. Starts were put in contact, so a barrier may lie between the gas and a structure here.", "known_errors": "Against 16 measured energies of NH₃ and small organic molecules on Cu, Ag, Au and Pt, r²SCAN+rVV10 failed our check. It missed them by 0.22 eV on average (31% of their mean), always binding too strongly, and changes between like cases by 0.22 eV (42%). The other methods' errors in the energies were 11% in rev-vdW-DF2, 34% in vdW-DF2 and 55% in RPBE (4 cases). None of those adsorbates had Zr. Against the RPA on its own structures, on Cu, Ru, Mo and TiN, r²SCAN+rVV10 bound molecules more strongly by 0.42 eV on average (44%, in 38 cases), and atoms and radicals by 0.45 eV (12%, in 17). rev-vdW-DF2 did so by 21% and 13%. In 70 random cases, two searches that were at least as thorough as this one differed by over 0.05 eV in five (by up to 1.2 eV, or about 50%), and in a sixth only one of them found a minimum with the molecule whole. So a lower structure is missed in a few per cent or more. In 25 cases, 1.3 to 2 times the area moved the energy by 0.02 eV on average (1%), and 0.19 at most. On ten metallic faces two more held layers moved CO's and O's energies by 0.06 eV on average (2%), and by 0.13 at most.", "adsorption_energy_eV": {"r²SCAN+rVV10": -2.54, "rev-vdW-DF2": -2.26, "vdW-DF2": -1.48}, "agreement": "The 3 functionals agree on the sign. They span 1.06 eV, or 42% of r²SCAN+rVV10's value.", "log10_of_the_desorption_rate_per_s": {"about": "Only an estimate, which takes the binding energy for the barrier. Its prefactor of 1e16 per second is assumed, and could be off by two or three powers of ten. Each 0.1 eV of error in the energy is about another, and r²SCAN+rVV10 mostly binds too strongly, so the true rate is probably higher, and may lie outside the range. A reaction may come first.", "150 °C": {"r²SCAN+rVV10": -14, "range_over_the_functionals": [-14, -2]}, "300 °C": {"r²SCAN+rVV10": -6, "range_over_the_functionals": [-6, 3]}}, "in_r²SCAN+rVV10": {"geometry": {"about": "A bond here is a distance within 0.4 Å of the sum of two covalent radii, or 0.3 Å with H.", "binding": "Its Zr is bonded to 1 Ni of the surface; 2 of its N are each bonded to 1 Al of the surface.", "bonds_to_the_surface": {"adsorbate Zr (which had bonds to 4 N) to surface Ni": {"ang": [2.7], "bond_index_ICOBI": [0.39]}, "adsorbate N (which had bonds to 2 C and 1 Zr) to surface Al": {"ang": [1.98, 1.99], "bond_index_ICOBI": [0.53, 0.53]}}, "height_of_its_lowest_N_over_the_outermost_Al_and_Ni_ang": 2.42, "its_most_changed_bonds_free_and_adsorbed_ang": {"Zr–N": [[2.058, 2.37], [2.059, 2.368], [2.058, 2.049], [2.058, 2.052]], "C–N": [[1.443, 1.475], [1.443, 1.474], [1.448, 1.471], [1.448, 1.47]]}, "largest_move_in_the_slab_but_for_H_ang": {"Al": 0.37}, "shortest_distance_to_its_periodic_images_ang": 2.03}, "parts_of_the_energy_eV": {"straining_the_slab": 0.53, "straining_the_adsorbate": 2.9, "between_its_periodic_images_without_the_slab": -0.03, "joining_the_two_in_those_shapes": -5.94}, "rVV10's_term_within_the_whole_eV": -1.08, "bader_charges_e": {"net_on_the_adsorbate's_atoms": -0.5, "at_its_closest_bonds_before_and_after": {"adsorbate Zr (which had bonds to 4 N)": [2.36, 2.27], "surface Ni": [-1.8, -2.1], "adsorbate N (which had bonds to 2 C and 1 Zr)": [-1.26, -1.43], "surface Al": [1.51, 1.89]}}, "dipole_of_the_free_adsorbate_debye": 0.03, "work_function_clean_and_covered_eV": [4.87, 3.37], "d_band_centre_of_the_clean_site_from_the_fermi_level_eV": {"Ni": -1.65}, "other_relaxed_structures": [{"binding": "2 of its N are each bonded to 1 Al of the surface; its Zr is bonded to 2 Ni of the surface.", "closest_bonds": ["adsorbate N (which had bonds to 2 C and 1 Zr) to surface Al, 2.00 Å", "adsorbate N (which had bonds to 2 C and 1 Zr) to surface Al, 2.00 Å"], "energy_from_the_same_zero_eV": -2.5}], "structure": {"about": "In Å, from the slab's nearest atom, with z along the outward normal.", "cell_ang": [[11.43, 0.0, 0.0], [-5.715, 8.082, 0.0], [0.0, 0.0, 30.0]], "adsorbate": ["Zr 1.40 2.04 2.19", "C 0.36 3.34 4.69", "N -0.04 2.91 3.36", "C -1.41 3.29 3.11", "H 0.14 4.40 4.84", "H -0.17 2.77 5.47", "H 1.44 3.20 4.85", "H -2.08 2.86 3.87", "H -1.74 2.94 2.13", "H -1.54 4.38 3.13", "C 1.91 5.21 2.51", "N 2.64 4.05 1.98", "C 3.94 4.01 2.67", "H 2.38 6.15 2.20", "H 0.88 5.23 2.15", "H 1.90 5.18 3.60", "H 4.58 3.23 2.26", "H 3.80 3.81 3.74", "H 4.46 4.96 2.56", "C 2.45 0.76 4.73", "N 2.82 1.16 3.39", "C 4.18 0.76 3.10", "H 1.39 0.90 4.92", "H 3.02 1.32 5.49", "H 2.67 -0.31 4.89", "H 4.49 1.09 2.10", "H 4.88 1.17 3.83", "H 4.28 -0.34 3.12", "C -1.11 0.05 2.68", "N 0.18 0.02 1.98", "C 0.93 -1.13 2.51", "H -1.77 0.81 2.26", "H -1.62 -0.91 2.58", "H -0.97 0.26 3.75", "H 1.96 -1.15 2.14", "H 0.96 -1.09 3.60", "H 0.46 -2.08 2.21"], "nearest_atoms_of_the_slab": ["Al 0.00 0.00 0.00", "Al 2.82 4.07 0.00", "Ni 1.41 2.03 -0.51", "Ni 4.25 2.05 -0.58", "Ni -1.42 2.02 -0.58", "Ni 1.41 -2.01 -0.61", "Ni 1.41 6.08 -0.61", "Al 2.85 0.01 -0.43", "Al -0.03 4.06 -0.43", "Al 5.70 0.02 -0.41", "Al -2.88 4.05 -0.41", "Al -2.88 0.01 -0.42", "Al 5.70 4.05 -0.42", "Ni 4.27 6.07 -0.60", "Ni 4.27 -2.01 -0.59", "Ni -4.30 2.03 -0.57"]}}, "as_the_other_functionals_relaxed_it": {"rev-vdW-DF2": {"lattice_longer_by_percent": 0.8, "bond_from_its_Zr_to_Ni_ang": 2.7}, "vdW-DF2": {"lattice_longer_by_percent": 2.8, "bond_from_its_Zr_to_Ni_ang": 2.77}}, "orbital_levels_from_the_vacuum_eV": {"about": "An empty level within 1.2 eV of the vacuum is left out.", "r²SCAN+rVV10": {"free_adsorbate": {"highest_filled": -4.71}}}, "runs_below": "They are those on the slab with its adsorbate, and any that ran out of memory. The references' had like inputs, and are left out with their warnings. The first steps were stopped after six on purpose, which the DFT code can call a failure.", "run_times": ["run in the DFT code that needed more memory: 66 s on 8 vCPUs (AMD EPYC).", "relaxations with a learned potential, and not DFT (101 atoms): 62 s on one shared H100.", "search for poses with the learned potential PET-MAD-S 1.6.0 and D3 (101 atoms): 1,597 s on 16 vCPUs (AMD EPYC).", "r²SCAN+rVV10 first steps from several poses in the DFT code, 3 runs (101 atoms): 728 to 1,179 s each on 8 vCPUs (Intel Xeon).", "r²SCAN+rVV10 relaxation, 4 runs (101 atoms): 139 to 838 s each on 8 vCPUs (Intel Xeon).", "r²SCAN+rVV10 single point, 3 runs (101 atoms): 284 to 626 s each on 8 vCPUs (AMD EPYC).", "rev-vdW-DF2 relaxation (101 atoms): 270 s on 8 vCPUs (Intel Xeon).", "rev-vdW-DF2 single point (101 atoms): 117 s on 8 vCPUs (AMD EPYC).", "vdW-DF2 relaxation (101 atoms): 648 s on 8 vCPUs (Intel Xeon).", "vdW-DF2 single point (101 atoms): 75 s on 8 vCPUs (AMD EPYC)."]}